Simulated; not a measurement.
{"formula": "ZnIn5Ga4", "space_group": "C2/m", "property": "Bader charges", "method": {"name": "r²SCAN, with Bader's analysis of the density", "program": "our DFT code", "known_error": "In our tests on over 100 crystals, our DFT code's and VASP's mean charges of an element differed by 0.01 e in the median, and by about 0.3 e at most, in perchlorates, where our DFT code's match a calculation with all the electrons."}, "notes": ["Sites are numbered by element in the order of the structure's list, and are given only where an element's atoms differ by 0.05 e or more.", "A Bader charge is not an oxidation state: in a salt it's usually smaller, and in an alloy it also counts how the atoms share the space.", "Our own script averages the atoms' charges, and gives any maximum of the density on a bond between two like atoms of a non-metal or metalloid to those atoms.", "Electrons between the atoms, as in an electride, count as an atom's unless the density has a maximum there."], "caution": "The crystal's structure or ground state is in some doubt; see the notes after the results.", "values": {"mean_charges_e": {"Zn": 0.03, "In": 0.08, "Ga": -0.11}, "charges_of_unlike_sites_e": {"In1": 0.14, "In2": 0.09, "In3": 0.05, "Ga1": -0.06, "Ga2": -0.16}, "mean_basin_volumes_Å3": {"Zn": 16.4, "In": 25.3, "Ga": 19.7}}, "structure": {"cell": {"a": 16.486, "b": 3.245, "c": 8.417, "beta": 100.14}, "sites": [["Zn", "2a", 0, 0, 0], ["In", "2c", 0, 0, 0.5], ["In", "4i", 0.3045, 0, 0.3662], ["In", "4i", 0.3714, 0, 0.7397], ["Ga", "4i", 0.1808, 0, 0.9836], ["Ga", "4i", 0.4422, 0, 0.2001]], "relaxed_in": "r²SCAN", "starting_structure": "a calculated one from the Alexandria database"}, "ground_state": {"method": "r²SCAN", "program": "our DFT code", "energy_above_hull_meV_per_atom": 91, "magnetic_order": "none"}, "notes_on_the_results": {"notes": ["The remaining notes are on the crystal's structure and ground state.", "The crystal's relaxation moved far from the starting structure."]}, "run_times": {"this_property": ["Our DFT code, r²SCAN single point with Bader charges (10 atoms, 480 k-points): 19 s on 16 vCPUs (AMD EPYC)."]}}